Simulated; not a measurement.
{"formula": "Ca4RuGa", "space_group": "C2/c", "property": "plasma frequency and Fermi velocity", "method": {"name": "r²SCAN", "program": "The DFT code and BoltzTraP2 26.3.1", "known_error": "In our tests on 28 metals, its plasma frequencies missed the measured ones by 13% in the median and were mostly too high, most of all in the magnets Fe and FeSn, at 1.7 and 2.6 times the measured."}, "notes": ["BoltzTraP2 interpolated the bands from 1326 irreducible k-points. The sums over the Fermi surface are at 300 K, without spin–orbit coupling. The plasma frequency is Drude's, unscreened. All electrons are taken to have one mean free path λ, which isn't calculated. Correlations that make electrons heavier are left out."], "values": {"plasma_frequency_eV": 2.51, "rms_fermi_velocity_1e5_m_per_s": 4.32, "resistivity_times_mean_free_path_1e-16_ohm_m2": 36.7, "lowest_plasma_frequency_eV": 1.43, "highest_plasma_frequency_eV": 3.79, "resistivity_times_mean_free_path_along_best_axis_1e-16_ohm_m2": 17.5, "resistivity_times_mean_free_path_along_worst_axis_1e-16_ohm_m2": 86.6}, "structure": {"cell": {"a": 9.111, "b": 14.05, "c": 5.363, "beta": 108.05}, "sites": [["Ca", "8f", 0.1203, 0.1751, 0.0655], ["Ca", "8f", 0.195, 0.4287, 0.3503], ["Ru", "4e", 0, 0.0015, 0.25], ["Ga", "4e", 0, 0.6351, 0.25]], "relaxed_in": "r²SCAN", "starting_structure": "a calculated one from the Alexandria database"}, "ground_state": {"method": "r²SCAN", "program": "dft", "energy_above_hull_meV_per_atom": 74, "magnetic_order": "none"}, "notes_on_the_results": {"notes": ["The plasma frequency is 3.79 eV along c, 1.57 along b and 1.43 normal to the bc plane, with a root mean square of 2.51. On their own k-mesh, these sums have 0.35 states per eV and atom at the Fermi level.", "The resistivity times λ is 17.5 × 10⁻¹⁶ Ω m² along c, 76.8 along b and 86.6 normal to the bc plane, with a harmonic mean of 36.7."]}, "run_times": {"this_property": ["r²SCAN single point with band energies, 7 runs (12 atoms, 160 k-points): from 19 s (bands at 193 k-points) to 99 s (bands at 1,326 k-points) on 16 vCPUs (Intel Xeon), summing to 5.7 min.", "BoltzTraP2, band interpolation and Boltzmann transport, 4 runs (12 atoms, 8 bands): from 3 s (69 irreducible k-points) to 9 s (1,326 irreducible k-points) on 4 vCPUs (AMD EPYC), summing to 20 s.", "Together these used 93 vCPU-minutes."]}}